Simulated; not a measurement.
{"material": "amorphous Zr₀.₇Sc₀.₃O₁.₈₅ on 4H-SiC", "family": "amorphous insulators on GaN and silicon carbide", "design": {"channel": "4H-SiC", "host": "Zr", "guest": "Sc", "share": 0.3, "nitrogen": 0}, "what": "one periodic stack of amorphous Zr₀.₇Sc₀.₃O₁.₈₅ and 4H-SiC(0001), with two interfaces", "formula": "Sc10Zr23C120H24O73Si120", "method": "Quenched from the melt with the learned potential PET-MAD, and partly relaxed in r²SCAN with the channel's inner planes held. The barriers use this stack's line-up, HSE06 edges for the channel, and dielectric-dependent PBE0 edges for the vibrating glass. The channel is two mirrored halves, whose backs are capped with hydrogen and face each other across a gap.", "check_against_measurements": {"summary": "Barriers for holes were compared with 18 photoemission values from three groups, mostly of simple oxides on GaN. A change of insulator within one group's values was 0.63 eV off, against 1.03 eV for predicting no change, but among the metal oxides alone it was hardly better than predicting no change. Barriers for electrons failed the same check (1.6 eV off, no better than no change), and oxynitrides, the interface's own dipole and the other properties are unchecked.", "properties": {"barrier for holes": {"bar": "missed, with an error in a change of 0.63 eV, where 0.5 was allowed and predicting no change gives 1.03", "least_change_taken_as_resolved": "0.65 eV"}}, "failed": {"barrier for electrons": "an error in a change of 1.63 eV, against a bar of 0.50 and 1.60 for predicting no change"}}, "known_limit": "Against 12 measured cases on GaN and SiC, ten of this method's conduction edges were within about 0.8 eV, as often high as low. MgO's was about 3 eV too low, and that of an oxide of Al and Ti 1.5 eV too high. So a change in the barrier for electrons between insulators was no better than predicting none.", "caveats": ["By our own rule, a cell is partly crystallised if its cations' strongest Bragg peak is over half a perfect crystal's. Glassy ones have 0.15 to 0.4 of it, and some lie between.", "The hybrid's gaps of these glasses can miss those of real films by about 2 eV either way. Silica's is 9.9 eV against a measured 8.9 (Afanas'ev and Stesmans, 2000), and MgO's barriers on GaN are 2.3 eV for holes and 0.1 for electrons, against a measured 1.2 and 2.8 (Supardan and colleagues, 2019)."], "quench_ps": 13.8, "partly_crystallised": false, "strongest_bragg_peak_of_the_cations": 0.414, "barriers_ev": {"electrons": 0.301, "holes": 2.248}, "r2scan_gap_at_one_k_point_ev": 2.598, "largest_force_left_ev_angstrom": 0.056, "structure_from_learned_potential": {"lattice_angstrom": [[9.228, 5.328, 0.0], [-9.228, 5.328, 0.0], [0.0, 0.0, 43.837]], "sites_fractional": [["Si", 0.9994, 0.5022, 0.6253], ["Si", 0.1654, 0.8366, 0.6268], ["Si", 0.0038, 0.0029, 0.6247], ["Si", 0.1701, 0.3403, 0.6243], ["Si", 0.3374, 0.6725, 0.6248], ["Si", 0.338, 0.1716, 0.6258], ["Si", 0.5023, 0.5035, 0.6257], ["Si", 0.6679, 0.838, 0.6263], ["Si", 0.499, 0.001, 0.6257], ["Si", 0.6694, 0.3322, 0.6239], ["Si", 0.8321, 0.6687, 0.6256], ["Si", 0.8395, 0.1686, 0.6247], ["C", 0.1669, 0.6699, 0.6119], ["C", 0.3327, 0.0018, 0.6115], ["C", 0.1708, 0.172, 0.6112], ["C", 0.3363, 0.5047, 0.6108], ["C", 0.5016, 0.8373, 0.6107], ["C", 0.5035, 0.336, 0.6108], ["C", 0.6673, 0.6706, 0.6114], ["C", 0.8366, 0.0019, 0.6109], ["C", 0.6693, 0.1652, 0.6112], ["C", 0.8342, 0.5016, 0.6109], ["C", 0.0007, 0.8348, 0.6112], ["C", 0.0021, 0.3375, 0.6104], ["Si", 0.1666, 0.6675, 0.5682], ["Si", 0.3328, 0.9999, 0.5682], ["Si", 0.1676, 0.1675, 0.5679], ["Si", 0.3341, 0.5009, 0.5677], ["Si", 0.5002, 0.834, 0.5678], ["Si", 0.5004, 0.3337, 0.5678], ["Si", 0.6667, 0.6675, 0.5682], ["Si", 0.8337, 0.0, 0.5678], ["Si", 0.6668, 0.1658, 0.5678], ["Si", 0.8335, 0.5005, 0.5677], ["Si", 0.0002, 0.8335, 0.568], ["Si", 0.0001, 0.334, 0.5675], ["C", 0.1667, 0.5, 0.5535], ["C", 0.3333, 0.8333, 0.5535], ["C", 0.1667, 1.0, 0.5535], ["C", 0.3333, 0.3333, 0.5535], ["C", 0.5, 0.6667, 0.5535], ["C", 0.5, 0.1667, 0.5535], ["C", 0.6667, 0.5, 0.5535], ["C", 0.8333, 0.8333, 0.5535], ["C", 0.6667, 1.0, 0.5535], ["C", 0.8333, 0.3333, 0.5535], ["C", 0.0, 0.6667, 0.5535], ["C", 0.0, 0.1667, 0.5535], ["Si", 0.1667, 0.5, 0.5103], ["Si", 0.3333, 0.8333, 0.5103], ["Si", 0.1667, 1.0, 0.5103], ["Si", 0.3333, 0.3333, 0.5103], ["Si", 0.5, 0.6667, 0.5103], ["Si", 0.5, 0.1667, 0.5103], ["Si", 0.6667, 0.5, 0.5103], ["Si", 0.8333, 0.8333, 0.5103], ["Si", 0.6667, 1.0, 0.5103], ["Si", 0.8333, 0.3333, 0.5103], ["Si", 0.0, 0.6667, 0.5103], ["Si", 0.0, 0.1667, 0.5103], ["C", 0.1667, 0.6667, 0.4959], ["C", 0.3333, 0.0, 0.4959], ["C", 0.1667, 0.1667, 0.4959], ["C", 0.3333, 0.5, 0.4959], ["C", 0.5, 0.8333, 0.4959], ["C", 0.5, 0.3333, 0.4959], ["C", 0.6667, 0.6667, 0.4959], ["C", 0.8333, 0.0, 0.4959], ["C", 0.6667, 0.1667, 0.4959], ["C", 0.8333, 0.5, 0.4959], ["C", 0.0, 0.8333, 0.4959], ["C", 0.0, 0.3333, 0.4959], ["Si", 0.1667, 0.6667, 0.4528], ["Si", 0.3333, 0.0, 0.4528], ["Si", 0.1667, 0.1667, 0.4528], ["Si", 0.3333, 0.5, 0.4528], ["Si", 0.5, 0.8333, 0.4528], ["Si", 0.5, 0.3333, 0.4528], ["Si", 0.6667, 0.6667, 0.4528], ["Si", 0.8333, 0.0, 0.4528], ["Si", 0.6667, 0.1667, 0.4528], ["Si", 0.8333, 0.5, 0.4528], ["Si", 0.0, 0.8333, 0.4528], ["Si", 0.0, 0.3333, 0.4528], ["C", 1.0, 0.5, 0.4386], ["C", 0.1667, 0.8333, 0.4386], ["C", 0.0, 0.0, 0.4386], ["C", 0.1667, 0.3333, 0.4386], ["C", 0.3333, 0.6667, 0.4386], ["C", 0.3333, 0.1667, 0.4386], ["C", 0.5, 0.5, 0.4386], ["C", 0.6667, 0.8333, 0.4386], ["C", 0.5, 1.0, 0.4386], ["C", 0.6667, 0.3333, 0.4386], ["C", 0.8333, 0.6667, 0.4386], ["C", 0.8333, 0.1667, 0.4386], ["Si", 1.0, 0.5, 0.3954], ["Si", 0.1667, 0.8333, 0.3954], ["Si", 0.0, 0.0, 0.3954], ["Si", 0.1667, 0.3333, 0.3954], ["Si", 0.3333, 0.6667, 0.3954], ["Si", 0.3333, 0.1667, 0.3954], ["Si", 0.5, 0.5, 0.3954], ["Si", 0.6667, 0.8333, 0.3954], ["Si", 0.5, 1.0, 0.3954], ["Si", 0.6667, 0.3333, 0.3954], ["Si", 0.8333, 0.6667, 0.3954], ["Si", 0.8333, 0.1667, 0.3954], ["C", 0.1667, 0.6667, 0.381], ["C", 0.3333, 0.0, 0.381], ["C", 0.1667, 0.1667, 0.381], ["C", 0.3333, 0.5, 0.381], ["C", 0.5, 0.8333, 0.381], ["C", 0.5, 0.3333, 0.381], ["C", 0.6667, 0.6667, 0.381], ["C", 0.8333, 0.0, 0.381], ["C", 0.6667, 0.1667, 0.381], ["C", 0.8333, 0.5, 0.381], ["C", 0.0, 0.8333, 0.381], ["C", 0.0, 0.3333, 0.381], ["H", 0.1667, 0.6667, 0.3566], ["H", 0.3333, 0.0, 0.3566], ["H", 0.1667, 0.1667, 0.3566], ["H", 0.3333, 0.5, 0.3566], ["H", 0.5, 0.8333, 0.3566], ["H", 0.5, 0.3333, 0.3566], ["H", 0.6667, 0.6667, 0.3566], ["H", 0.8333, 0.0, 0.3566], ["H", 0.6667, 0.1667, 0.3566], ["H", 0.8333, 0.5, 0.3566], ["H", 0.0, 0.8333, 0.3566], ["H", 0.0, 0.3333, 0.3566], ["Si", 0.0027, 0.5025, 0.9995], ["Si", 0.1675, 0.8357, 0.9997], ["Si", 0.0015, 0.0041, 0.9998], ["Si", 0.1666, 0.3352, 0.9989], ["Si", 0.3352, 0.6683, 0.0008], ["Si", 0.3323, 0.1694, 0.9991], ["Si", 0.4986, 0.5006, 0.0011], ["Si", 0.6695, 0.8394, 0.9998], ["Si", 0.4995, 0.0043, 0.9992], ["Si", 0.6708, 0.3376, 0.9984], ["Si", 0.8339, 0.6698, 0.0001], ["Si", 0.834, 0.168, 0.0009], ["C", 0.1682, 0.6692, 0.0139], ["C", 0.3326, 0.0027, 0.0139], ["C", 0.1674, 0.1696, 0.0141], ["C", 0.3322, 0.501, 0.0148], ["C", 0.5015, 0.8371, 0.0138], ["C", 0.5016, 0.3342, 0.0133], ["C", 0.6667, 0.67, 0.014], ["C", 0.8346, 0.0015, 0.0147], ["C", 0.6668, 0.1695, 0.0138], ["C", 0.8359, 0.5031, 0.0138], ["C", 0.0015, 0.8365, 0.0141], ["C", 0.001, 0.3361, 0.014], ["Si", 0.1668, 0.6671, 0.0573], ["Si", 0.3331, 0.0005, 0.0571], ["Si", 0.1669, 0.1671, 0.0572], ["Si", 0.3328, 0.5, 0.0576], ["Si", 0.5004, 0.8341, 0.0572], ["Si", 0.5002, 0.3329, 0.057], ["Si", 0.6667, 0.6676, 0.0573], ["Si", 0.8334, 0.9998, 0.0576], ["Si", 0.6663, 0.1672, 0.0571], ["Si", 0.8339, 0.5004, 0.0571], ["Si", 0.0005, 0.834, 0.0572], ["Si", 0.0004, 0.334, 0.0572], ["C", 0.1667, 0.5, 0.0717], ["C", 0.3333, 0.8333, 0.0717], ["C", 0.1667, 1.0, 0.0717], ["C", 0.3333, 0.3333, 0.0717], ["C", 0.5, 0.6667, 0.0717], ["C", 0.5, 0.1667, 0.0717], ["C", 0.6667, 0.5, 0.0717], ["C", 0.8333, 0.8333, 0.0717], ["C", 0.6667, 1.0, 0.0717], ["C", 0.8333, 0.3333, 0.0717], ["C", 0.0, 0.6667, 0.0717], ["C", 0.0, 0.1667, 0.0717], ["Si", 0.1667, 0.5, 0.1149], ["Si", 0.3333, 0.8333, 0.1149], ["Si", 0.1667, 1.0, 0.1149], ["Si", 0.3333, 0.3333, 0.1149], ["Si", 0.5, 0.6667, 0.1149], ["Si", 0.5, 0.1667, 0.1149], ["Si", 0.6667, 0.5, 0.1149], ["Si", 0.8333, 0.8333, 0.1149], ["Si", 0.6667, 1.0, 0.1149], ["Si", 0.8333, 0.3333, 0.1149], ["Si", 0.0, 0.6667, 0.1149], ["Si", 0.0, 0.1667, 0.1149], ["C", 0.1667, 0.6667, 0.1293], ["C", 0.3333, 0.0, 0.1293], ["C", 0.1667, 0.1667, 0.1293], ["C", 0.3333, 0.5, 0.1293], ["C", 0.5, 0.8333, 0.1293], ["C", 0.5, 0.3333, 0.1293], ["C", 0.6667, 0.6667, 0.1293], ["C", 0.8333, 0.0, 0.1293], ["C", 0.6667, 0.1667, 0.1293], ["C", 0.8333, 0.5, 0.1293], ["C", 0.0, 0.8333, 0.1293], ["C", 0.0, 0.3333, 0.1293], ["Si", 0.1667, 0.6667, 0.1723], ["Si", 0.3333, 0.0, 0.1723], ["Si", 0.1667, 0.1667, 0.1723], ["Si", 0.3333, 0.5, 0.1723], ["Si", 0.5, 0.8333, 0.1723], ["Si", 0.5, 0.3333, 0.1723], ["Si", 0.6667, 0.6667, 0.1723], ["Si", 0.8333, 0.0, 0.1723], ["Si", 0.6667, 0.1667, 0.1723], ["Si", 0.8333, 0.5, 0.1723], ["Si", 0.0, 0.8333, 0.1723], ["Si", 0.0, 0.3333, 0.1723], ["C", 1.0, 0.5, 0.1865], ["C", 0.1667, 0.8333, 0.1865], ["C", 0.0, 0.0, 0.1865], ["C", 0.1667, 0.3333, 0.1865], ["C", 0.3333, 0.6667, 0.1865], ["C", 0.3333, 0.1667, 0.1865], ["C", 0.5, 0.5, 0.1865], ["C", 0.6667, 0.8333, 0.1865], ["C", 0.5, 1.0, 0.1865], ["C", 0.6667, 0.3333, 0.1865], ["C", 0.8333, 0.6667, 0.1865], ["C", 0.8333, 0.1667, 0.1865], ["Si", 1.0, 0.5, 0.2297], ["Si", 0.1667, 0.8333, 0.2297], ["Si", 0.0, 0.0, 0.2297], ["Si", 0.1667, 0.3333, 0.2297], ["Si", 0.3333, 0.6667, 0.2297], ["Si", 0.3333, 0.1667, 0.2297], ["Si", 0.5, 0.5, 0.2297], ["Si", 0.6667, 0.8333, 0.2297], ["Si", 0.5, 1.0, 0.2297], ["Si", 0.6667, 0.3333, 0.2297], ["Si", 0.8333, 0.6667, 0.2297], ["Si", 0.8333, 0.1667, 0.2297], ["C", 0.1667, 0.6667, 0.2441], ["C", 0.3333, 0.0, 0.2441], ["C", 0.1667, 0.1667, 0.2441], ["C", 0.3333, 0.5, 0.2441], ["C", 0.5, 0.8333, 0.2441], ["C", 0.5, 0.3333, 0.2441], ["C", 0.6667, 0.6667, 0.2441], ["C", 0.8333, 0.0, 0.2441], ["C", 0.6667, 0.1667, 0.2441], ["C", 0.8333, 0.5, 0.2441], ["C", 0.0, 0.8333, 0.2441], ["C", 0.0, 0.3333, 0.2441], ["H", 0.1667, 0.6667, 0.2685], ["H", 0.3333, 0.0, 0.2685], ["H", 0.1667, 0.1667, 0.2685], ["H", 0.3333, 0.5, 0.2685], ["H", 0.5, 0.8333, 0.2685], ["H", 0.5, 0.3333, 0.2685], ["H", 0.6667, 0.6667, 0.2685], ["H", 0.8333, 0.0, 0.2685], ["H", 0.6667, 0.1667, 0.2685], ["H", 0.8333, 0.5, 0.2685], ["H", 0.0, 0.8333, 0.2685], ["H", 0.0, 0.3333, 0.2685], ["O", 0.9148, 0.7366, 0.7365], ["Zr", 0.8224, 0.3011, 0.8058], ["Zr", 0.9592, 0.9602, 0.8692], ["O", 0.6896, 0.3511, 0.9611], ["Zr", 0.2607, 0.2616, 0.8152], ["O", 0.3366, 0.6743, 0.6625], ["O", 0.3781, 0.1679, 0.7909], ["O", 0.8014, 0.2282, 0.9112], ["O", 0.9234, 0.0425, 0.7268], ["Zr", 0.3612, 0.0321, 0.931], ["O", 0.3891, 0.8883, 0.7192], ["O", 0.0137, 0.5072, 0.9614], ["O", 0.4995, 0.4945, 0.6625], ["O", 0.9235, 0.2425, 0.7738], ["Zr", 0.7952, 0.0363, 0.9274], ["Zr", 0.8379, 0.4194, 0.9279], ["O", 0.6221, 0.9655, 0.8986], ["Zr", 0.806, 0.2937, 0.6947], ["O", 0.586, 0.5801, 0.904], ["O", 0.728, 0.3896, 0.779], ["O", 0.1646, 0.352, 0.6621], ["Sc", 0.7553, 0.0238, 0.7556], ["O", 0.108, 0.1464, 0.846], ["Zr", 0.285, 0.6419, 0.816], ["O", 0.9907, 0.7961, 0.8613], ["O", 0.9977, 0.5007, 0.6638], ["O", 0.6683, 0.8462, 0.9612], ["O", 0.3138, 0.8399, 0.7912], ["O", 0.4882, 0.9988, 0.6634], ["Sc", 0.7489, 0.5374, 0.7503], ["O", 0.778, 0.4271, 0.8843], ["Zr", 0.9809, 0.6068, 0.8651], ["O", 0.6635, 0.854, 0.6627], ["O", 0.6075, 0.8142, 0.733], ["O", 0.6503, 0.0799, 0.7882], ["O", 0.1664, 0.8331, 0.9615], ["Sc", 0.43, 0.8253, 0.878], ["O", 0.2123, 0.28, 0.7197], ["O", 0.4772, 0.7149, 0.7894], ["O", 0.1615, 0.0113, 0.9131], ["O", 0.9934, 0.1446, 0.9018], ["Zr", 0.3355, 0.2238, 0.747], ["Sc", 0.9615, 0.6741, 0.6951], ["O", 0.3246, 0.1669, 0.9611], ["Zr", 0.1891, 0.6421, 0.9291], ["O", 0.3523, 0.1762, 0.6633], ["Zr", 0.524, 0.6598, 0.9368], ["Zr", 0.9855, 0.83, 0.934], ["O", 0.9923, 0.6524, 0.9147], ["O", 0.4642, 0.1968, 0.7166], ["O", 0.5399, 0.4632, 0.7309], ["O", 0.8837, 0.5095, 0.8259], ["Zr", 0.4538, 0.5172, 0.8698], ["O", 0.8615, 0.1807, 0.6626], ["Zr", 0.5026, 0.6161, 0.7519], ["Sc", 0.5694, 0.9044, 0.6951], ["O", 0.3393, 0.6658, 0.9629], ["Zr", 0.077, 0.3188, 0.8718], ["O", 0.8346, 0.6656, 0.6623], ["Sc", 0.5495, 0.3784, 0.6883], ["Sc", 0.2631, 0.7326, 0.749], ["O", 0.118, 0.6474, 0.7155], ["Zr", 0.6586, 0.1808, 0.8752], ["Zr", 0.3241, 0.0042, 0.6941], ["O", 0.296, 0.8383, 0.9092], ["O", 0.4461, 0.3638, 0.8387], ["O", 0.3329, 0.4059, 0.7751], ["O", 0.1608, 0.8424, 0.665], ["O", 0.7936, 0.9257, 0.8453], ["O", 0.5001, 0.1651, 0.9008], ["O", 0.0085, 0.3418, 0.7133], ["O", 0.8385, 0.6794, 0.963], ["Zr", 0.0332, 0.165, 0.691], ["O", 0.7016, 0.107, 0.7162], ["O", 0.8324, 0.1572, 0.9642], ["O", 0.4886, 0.0085, 0.9622], ["O", 0.4693, 0.6999, 0.8467], ["O", 0.0162, 0.018, 0.6619], ["O", 0.2253, 0.4302, 0.8346], ["O", 0.1676, 0.3312, 0.9619], ["O", 0.1942, 0.0127, 0.7292], ["Zr", 0.1242, 0.3508, 0.7561], ["O", 0.1969, 0.6835, 0.8513], ["O", 0.0012, 0.0051, 0.9621], ["O", 0.3715, 0.6412, 0.9052], ["O", 0.1553, 0.5387, 0.7793], ["O", 0.6528, 0.6028, 0.7836], ["O", 0.8162, 0.9028, 0.7814], ["O", 0.3083, 0.5725, 0.73], ["O", 0.4908, 0.5033, 0.9641], ["O", 0.665, 0.6189, 0.8435], ["O", 0.0668, 0.4775, 0.8971], ["Sc", 0.1842, 0.2081, 0.9306], ["O", 0.8864, 0.2597, 0.8478], ["Zr", 0.6685, 0.7697, 0.8161], ["Zr", 0.4669, 0.0443, 0.8064], ["Zr", 0.1858, 0.5315, 0.6904], ["O", 0.6734, 0.3192, 0.6616], ["O", 0.7893, 0.4636, 0.7108], ["O", 0.6318, 0.2492, 0.831], ["O", 0.8462, 0.873, 0.9103], ["Sc", 0.9898, 0.9402, 0.7539], ["Sc", 0.659, 0.4571, 0.8196], ["O", 0.2702, 0.3526, 0.8938], ["O", 0.4823, 0.9895, 0.8487], ["O", 0.1313, 0.1552, 0.7751]]}, "structure_after_r2scan": {"lattice_angstrom": [[9.228, 5.328, 0.0], [-9.228, 5.328, 0.0], [0.0, 0.0, 43.837]], "sites_fractional": [["Si", 0.9969, 0.4989, 0.6251], ["Si", 0.1626, 0.8324, 0.6265], ["Si", 0.001, 0.999, 0.6244], ["Si", 0.1671, 0.3358, 0.6245], ["Si", 0.3347, 0.668, 0.6251], ["Si", 0.3351, 0.1674, 0.6257], ["Si", 0.5, 0.4999, 0.6256], ["Si", 0.6658, 0.8343, 0.6262], ["Si", 0.4963, 0.9972, 0.6259], ["Si", 0.6667, 0.329, 0.6239], ["Si", 0.83, 0.6656, 0.6255], ["Si", 0.8365, 0.1651, 0.6243], ["C", 0.1653, 0.6666, 0.612], ["C", 0.3307, 0.9985, 0.6116], ["C", 0.1685, 0.1686, 0.6113], ["C", 0.3337, 0.501, 0.611], ["C", 0.4991, 0.8336, 0.611], ["C", 0.501, 0.3327, 0.6109], ["C", 0.6652, 0.6674, 0.6113], ["C", 0.8343, 0.9989, 0.6108], ["C", 0.6666, 0.1621, 0.6112], ["C", 0.8318, 0.4986, 0.6109], ["C", 0.9986, 0.8318, 0.611], ["C", 0.9998, 0.3342, 0.6105], ["Si", 0.1663, 0.6669, 0.5682], ["Si", 0.3325, 0.9994, 0.5682], ["Si", 0.1674, 0.1672, 0.5679], ["Si", 0.3336, 0.5003, 0.5678], ["Si", 0.4997, 0.8333, 0.5679], ["Si", 0.5001, 0.3332, 0.5678], ["Si", 0.6663, 0.6669, 0.5682], ["Si", 0.8332, 0.9994, 0.5678], ["Si", 0.6664, 0.1652, 0.5678], ["Si", 0.8331, 0.4998, 0.5678], ["Si", 0.9998, 0.833, 0.5679], ["Si", 0.9999, 0.3336, 0.5675], ["C", 0.1667, 0.5, 0.5535], ["C", 0.3333, 0.8333, 0.5535], ["C", 0.1667, 1.0, 0.5535], ["C", 0.3333, 0.3333, 0.5535], ["C", 0.5, 0.6667, 0.5535], ["C", 0.5, 0.1667, 0.5535], ["C", 0.6667, 0.5, 0.5535], ["C", 0.8333, 0.8333, 0.5535], ["C", 0.6667, 1.0, 0.5535], ["C", 0.8333, 0.3333, 0.5535], ["C", 0.0, 0.6667, 0.5535], ["C", 0.0, 0.1667, 0.5535], ["Si", 0.1667, 0.5, 0.5103], ["Si", 0.3333, 0.8333, 0.5103], ["Si", 0.1667, 1.0, 0.5103], ["Si", 0.3333, 0.3333, 0.5103], ["Si", 0.5, 0.6667, 0.5103], ["Si", 0.5, 0.1667, 0.5103], ["Si", 0.6667, 0.5, 0.5103], ["Si", 0.8333, 0.8333, 0.5103], ["Si", 0.6667, 1.0, 0.5103], ["Si", 0.8333, 0.3333, 0.5103], ["Si", 0.0, 0.6667, 0.5103], ["Si", 0.0, 0.1667, 0.5103], ["C", 0.1667, 0.6667, 0.4959], ["C", 0.3333, 0.0, 0.4959], ["C", 0.1667, 0.1667, 0.4959], ["C", 0.3333, 0.5, 0.4959], ["C", 0.5, 0.8333, 0.4959], ["C", 0.5, 0.3333, 0.4959], ["C", 0.6667, 0.6667, 0.4959], ["C", 0.8333, 0.0, 0.4959], ["C", 0.6667, 0.1667, 0.4959], ["C", 0.8333, 0.5, 0.4959], ["C", 0.0, 0.8333, 0.4959], ["C", 0.0, 0.3333, 0.4959], ["Si", 0.1667, 0.6667, 0.4528], ["Si", 0.3333, 0.0, 0.4528], ["Si", 0.1667, 0.1667, 0.4528], ["Si", 0.3333, 0.5, 0.4528], ["Si", 0.5, 0.8333, 0.4528], ["Si", 0.5, 0.3333, 0.4528], ["Si", 0.6667, 0.6667, 0.4528], ["Si", 0.8333, 0.0, 0.4528], ["Si", 0.6667, 0.1667, 0.4528], ["Si", 0.8333, 0.5, 0.4528], ["Si", 0.0, 0.8333, 0.4528], ["Si", 0.0, 0.3333, 0.4528], ["C", 1.0, 0.5, 0.4386], ["C", 0.1667, 0.8333, 0.4386], ["C", 0.0, 0.0, 0.4386], ["C", 0.1667, 0.3333, 0.4386], ["C", 0.3333, 0.6667, 0.4386], ["C", 0.3333, 0.1667, 0.4386], ["C", 0.5, 0.5, 0.4386], ["C", 0.6667, 0.8333, 0.4386], ["C", 0.5, 1.0, 0.4386], ["C", 0.6667, 0.3333, 0.4386], ["C", 0.8333, 0.6667, 0.4386], ["C", 0.8333, 0.1667, 0.4386], ["Si", 1.0, 0.5, 0.3954], ["Si", 0.1667, 0.8333, 0.3954], ["Si", 0.0, 0.0, 0.3954], ["Si", 0.1667, 0.3333, 0.3954], ["Si", 0.3333, 0.6667, 0.3954], ["Si", 0.3333, 0.1667, 0.3954], ["Si", 0.5, 0.5, 0.3954], ["Si", 0.6667, 0.8333, 0.3954], ["Si", 0.5, 1.0, 0.3954], ["Si", 0.6667, 0.3333, 0.3954], ["Si", 0.8333, 0.6667, 0.3954], ["Si", 0.8333, 0.1667, 0.3954], ["C", 0.1667, 0.6667, 0.381], ["C", 0.3333, 0.0, 0.381], ["C", 0.1667, 0.1667, 0.381], ["C", 0.3333, 0.5, 0.381], ["C", 0.5, 0.8333, 0.381], ["C", 0.5, 0.3333, 0.381], ["C", 0.6667, 0.6667, 0.381], ["C", 0.8333, 0.0, 0.381], ["C", 0.6667, 0.1667, 0.381], ["C", 0.8333, 0.5, 0.381], ["C", 0.0, 0.8333, 0.381], ["C", 0.0, 0.3333, 0.381], ["H", 0.1667, 0.6667, 0.3566], ["H", 0.3333, 0.0, 0.3566], ["H", 0.1667, 0.1667, 0.3566], ["H", 0.3333, 0.5, 0.3566], ["H", 0.5, 0.8333, 0.3566], ["H", 0.5, 0.3333, 0.3566], ["H", 0.6667, 0.6667, 0.3566], ["H", 0.8333, 0.0, 0.3566], ["H", 0.6667, 0.1667, 0.3566], ["H", 0.8333, 0.5, 0.3566], ["H", 0.0, 0.8333, 0.3566], ["H", 0.0, 0.3333, 0.3566], ["Si", 0.0014, 0.4994, 0.0002], ["Si", 0.1663, 0.8332, 0.0003], ["Si", 0.9985, 0.0011, 0.9993], ["Si", 0.167, 0.3324, 0.9987], ["Si", 0.334, 0.6652, 0.0002], ["Si", 0.3312, 0.1661, 0.999], ["Si", 0.4999, 0.5009, 0.0007], ["Si", 0.6676, 0.8334, 0.0012], ["Si", 0.4985, 0.0006, 0.9994], ["Si", 0.6698, 0.3343, 0.999], ["Si", 0.8327, 0.6667, 0.001], ["Si", 0.8338, 0.168, 0.9999], ["C", 0.1675, 0.6668, 0.0138], ["C", 0.3324, 0.0004, 0.014], ["C", 0.1659, 0.1661, 0.0138], ["C", 0.3319, 0.4988, 0.0145], ["C", 0.4998, 0.8336, 0.0138], ["C", 0.5007, 0.3324, 0.0129], ["C", 0.6669, 0.667, 0.0151], ["C", 0.8335, 0.0013, 0.0141], ["C", 0.6665, 0.1665, 0.0138], ["C", 0.8348, 0.5003, 0.0142], ["C", 0.0006, 0.8352, 0.0142], ["C", 0.0007, 0.3332, 0.014], ["Si", 0.1667, 0.6665, 0.0573], ["Si", 0.333, 0.0002, 0.0572], ["Si", 0.1664, 0.1664, 0.057], ["Si", 0.3326, 0.4994, 0.0573], ["Si", 0.4998, 0.8333, 0.0572], ["Si", 0.5, 0.3327, 0.0568], ["Si", 0.6666, 0.6667, 0.0577], ["Si", 0.8336, 0.0004, 0.0574], ["Si", 0.6665, 0.1666, 0.057], ["Si", 0.8335, 0.4997, 0.0573], ["Si", 0.0004, 0.8342, 0.0573], ["Si", 0.0002, 0.3332, 0.0572], ["C", 0.1667, 0.5, 0.0717], ["C", 0.3333, 0.8333, 0.0717], ["C", 0.1667, 1.0, 0.0717], ["C", 0.3333, 0.3333, 0.0717], ["C", 0.5, 0.6667, 0.0717], ["C", 0.5, 0.1667, 0.0717], ["C", 0.6667, 0.5, 0.0717], ["C", 0.8333, 0.8333, 0.0717], ["C", 0.6667, 1.0, 0.0717], ["C", 0.8333, 0.3333, 0.0717], ["C", 0.0, 0.6667, 0.0717], ["C", 0.0, 0.1667, 0.0717], ["Si", 0.1667, 0.5, 0.1149], ["Si", 0.3333, 0.8333, 0.1149], ["Si", 0.1667, 1.0, 0.1149], ["Si", 0.3333, 0.3333, 0.1149], ["Si", 0.5, 0.6667, 0.1149], ["Si", 0.5, 0.1667, 0.1149], ["Si", 0.6667, 0.5, 0.1149], ["Si", 0.8333, 0.8333, 0.1149], ["Si", 0.6667, 1.0, 0.1149], ["Si", 0.8333, 0.3333, 0.1149], ["Si", 0.0, 0.6667, 0.1149], ["Si", 0.0, 0.1667, 0.1149], ["C", 0.1667, 0.6667, 0.1293], ["C", 0.3333, 0.0, 0.1293], ["C", 0.1667, 0.1667, 0.1293], ["C", 0.3333, 0.5, 0.1293], ["C", 0.5, 0.8333, 0.1293], ["C", 0.5, 0.3333, 0.1293], ["C", 0.6667, 0.6667, 0.1293], ["C", 0.8333, 0.0, 0.1293], ["C", 0.6667, 0.1667, 0.1293], ["C", 0.8333, 0.5, 0.1293], ["C", 0.0, 0.8333, 0.1293], ["C", 0.0, 0.3333, 0.1293], ["Si", 0.1667, 0.6667, 0.1723], ["Si", 0.3333, 0.0, 0.1723], ["Si", 0.1667, 0.1667, 0.1723], ["Si", 0.3333, 0.5, 0.1723], ["Si", 0.5, 0.8333, 0.1723], ["Si", 0.5, 0.3333, 0.1723], ["Si", 0.6667, 0.6667, 0.1723], ["Si", 0.8333, 0.0, 0.1723], ["Si", 0.6667, 0.1667, 0.1723], ["Si", 0.8333, 0.5, 0.1723], ["Si", 0.0, 0.8333, 0.1723], ["Si", 0.0, 0.3333, 0.1723], ["C", 1.0, 0.5, 0.1865], ["C", 0.1667, 0.8333, 0.1865], ["C", 0.0, 0.0, 0.1865], ["C", 0.1667, 0.3333, 0.1865], ["C", 0.3333, 0.6667, 0.1865], ["C", 0.3333, 0.1667, 0.1865], ["C", 0.5, 0.5, 0.1865], ["C", 0.6667, 0.8333, 0.1865], ["C", 0.5, 1.0, 0.1865], ["C", 0.6667, 0.3333, 0.1865], ["C", 0.8333, 0.6667, 0.1865], ["C", 0.8333, 0.1667, 0.1865], ["Si", 1.0, 0.5, 0.2297], ["Si", 0.1667, 0.8333, 0.2297], ["Si", 0.0, 0.0, 0.2297], ["Si", 0.1667, 0.3333, 0.2297], ["Si", 0.3333, 0.6667, 0.2297], ["Si", 0.3333, 0.1667, 0.2297], ["Si", 0.5, 0.5, 0.2297], ["Si", 0.6667, 0.8333, 0.2297], ["Si", 0.5, 1.0, 0.2297], ["Si", 0.6667, 0.3333, 0.2297], ["Si", 0.8333, 0.6667, 0.2297], ["Si", 0.8333, 0.1667, 0.2297], ["C", 0.1667, 0.6667, 0.2441], ["C", 0.3333, 0.0, 0.2441], ["C", 0.1667, 0.1667, 0.2441], ["C", 0.3333, 0.5, 0.2441], ["C", 0.5, 0.8333, 0.2441], ["C", 0.5, 0.3333, 0.2441], ["C", 0.6667, 0.6667, 0.2441], ["C", 0.8333, 0.0, 0.2441], ["C", 0.6667, 0.1667, 0.2441], ["C", 0.8333, 0.5, 0.2441], ["C", 0.0, 0.8333, 0.2441], ["C", 0.0, 0.3333, 0.2441], ["H", 0.1667, 0.6667, 0.2685], ["H", 0.3333, 0.0, 0.2685], ["H", 0.1667, 0.1667, 0.2685], ["H", 0.3333, 0.5, 0.2685], ["H", 0.5, 0.8333, 0.2685], ["H", 0.5, 0.3333, 0.2685], ["H", 0.6667, 0.6667, 0.2685], ["H", 0.8333, 0.0, 0.2685], ["H", 0.6667, 0.1667, 0.2685], ["H", 0.8333, 0.5, 0.2685], ["H", 0.0, 0.8333, 0.2685], ["H", 0.0, 0.3333, 0.2685], ["O", 0.9016, 0.7229, 0.7359], ["Zr", 0.8038, 0.2818, 0.8047], ["Zr", 0.9416, 0.9362, 0.8689], ["O", 0.6926, 0.339, 0.9617], ["Zr", 0.2432, 0.2372, 0.815], ["O", 0.3316, 0.6665, 0.663], ["O", 0.3591, 0.1404, 0.7911], ["O", 0.7516, 0.1553, 0.9081], ["O", 0.9115, 0.0289, 0.7266], ["Zr", 0.3487, 0.0119, 0.9319], ["O", 0.3766, 0.8711, 0.7193], ["O", 0.0087, 0.4959, 0.9621], ["O", 0.4948, 0.4885, 0.6624], ["O", 0.9062, 0.2234, 0.773], ["Zr", 0.7885, 0.0013, 0.9299], ["Zr", 0.8361, 0.3516, 0.9317], ["O", 0.5955, 0.8628, 0.9091], ["Zr", 0.7935, 0.2793, 0.6947], ["O", 0.5649, 0.5576, 0.903], ["O", 0.7179, 0.3757, 0.7774], ["O", 0.1583, 0.343, 0.6624], ["Sc", 0.7397, 0.006, 0.7551], ["O", 0.0869, 0.1214, 0.8453], ["Zr", 0.2647, 0.6176, 0.8169], ["O", 0.9721, 0.7736, 0.8589], ["O", 0.9939, 0.496, 0.6636], ["O", 0.6702, 0.8356, 0.9633], ["O", 0.2959, 0.8159, 0.7938], ["O", 0.4827, 0.9908, 0.6637], ["Sc", 0.7372, 0.5243, 0.749], ["O", 0.7695, 0.3968, 0.8899], ["Zr", 0.954, 0.5832, 0.8659], ["O", 0.6613, 0.8475, 0.6627], ["O", 0.5919, 0.796, 0.7327], ["O", 0.6325, 0.0589, 0.7882], ["O", 0.1634, 0.83, 0.9622], ["Sc", 0.4328, 0.807, 0.8803], ["O", 0.1988, 0.2602, 0.7198], ["O", 0.4566, 0.6916, 0.7889], ["O", 0.1535, 0.9932, 0.9137], ["O", 0.9783, 0.1191, 0.9016], ["Zr", 0.3215, 0.2032, 0.7472], ["Sc", 0.9527, 0.6623, 0.6949], ["O", 0.3184, 0.156, 0.9611], ["Zr", 0.1778, 0.6165, 0.9282], ["O", 0.3476, 0.1691, 0.6634], ["Zr", 0.517, 0.6593, 0.9343], ["Zr", 0.9823, 0.8069, 0.9342], ["O", 0.9999, 0.6439, 0.9133], ["O", 0.454, 0.1818, 0.7169], ["O", 0.529, 0.4487, 0.73], ["O", 0.8474, 0.4834, 0.8275], ["Zr", 0.4311, 0.491, 0.8697], ["O", 0.8547, 0.1733, 0.6624], ["Zr", 0.4874, 0.597, 0.7514], ["Sc", 0.5567, 0.8862, 0.6944], ["O", 0.3348, 0.661, 0.9621], ["Zr", 0.0603, 0.2927, 0.8715], ["O", 0.8313, 0.6616, 0.6622], ["Sc", 0.532, 0.3616, 0.6874], ["Sc", 0.2537, 0.7156, 0.7496], ["O", 0.1088, 0.6358, 0.7164], ["Zr", 0.6432, 0.1885, 0.8736], ["Zr", 0.3161, 0.991, 0.6941], ["O", 0.2957, 0.8204, 0.9099], ["O", 0.4281, 0.3381, 0.8385], ["O", 0.3196, 0.3827, 0.7748], ["O", 0.1563, 0.8345, 0.6647], ["O", 0.7717, 0.9017, 0.8464], ["O", 0.4791, 0.142, 0.8999], ["O", 0.9979, 0.3297, 0.7132], ["O", 0.8384, 0.6746, 0.9641], ["Zr", 0.0213, 0.1524, 0.6906], ["O", 0.6894, 0.0909, 0.7158], ["O", 0.8361, 0.1707, 0.962], ["O", 0.4871, 0.0025, 0.9623], ["O", 0.449, 0.6782, 0.8464], ["O", 0.0119, 0.0101, 0.6617], ["O", 0.2111, 0.4057, 0.8349], ["O", 0.1669, 0.3245, 0.9616], ["O", 0.1824, 0.9943, 0.7293], ["Zr", 0.1087, 0.3294, 0.7559], ["O", 0.156, 0.6336, 0.8522], ["O", 0.9897, 0.0, 0.9611], ["O", 0.3434, 0.6048, 0.9035], ["O", 0.1401, 0.5151, 0.7797], ["O", 0.6396, 0.588, 0.7826], ["O", 0.7999, 0.8857, 0.7814], ["O", 0.2931, 0.5536, 0.73], ["O", 0.5008, 0.5142, 0.9641], ["O", 0.6434, 0.5959, 0.8422], ["O", 0.0389, 0.4248, 0.9033], ["Sc", 0.1712, 0.1883, 0.9313], ["O", 0.8743, 0.2512, 0.8468], ["Zr", 0.649, 0.7498, 0.8158], ["Zr", 0.4519, 0.0205, 0.8081], ["Zr", 0.1758, 0.5214, 0.69], ["O", 0.6658, 0.3119, 0.6616], ["O", 0.7833, 0.452, 0.7105], ["O", 0.6093, 0.2306, 0.8288], ["O", 0.842, 0.8471, 0.9105], ["Sc", 0.9749, 0.9243, 0.7538], ["Sc", 0.6358, 0.4376, 0.8167], ["O", 0.2521, 0.3231, 0.8928], ["O", 0.4874, 0.9735, 0.8506], ["O", 0.1144, 0.1352, 0.775]]}, "definitions": "The barrier for holes is the channel's valence edge less the insulator's, and that for electrons is the insulator's conduction edge less the channel's. By our own rule, the glass's valence edge passes over one filled level for every 20 anions, which in oxides usually puts it 0.2 to 0.7 eV under the highest, and with nitrogen can put it further. Its conduction edge passes over up to as many empty levels that are spread over fewer than ten atoms.", "run_times": ["r²SCAN and HSE06 on the channel's crystal (8 atoms): 8 s on 16 vCPUs (Intel Xeon).", "melt, quench and vibrations of the glass with PET-MAD, 6 runs (97 atoms): 780 to 2,124 s each on 4 vCPUs (AMD EPYC, Intel Xeon).", "r²SCAN relaxation of the glass in the DFT code, 6 runs (97 atoms): 97 to 454 s each on 16 vCPUs (Intel Xeon).", "levels of the glass in the DFT code, once with HSE06 and twice with dielectric-dependent PBE0, 6 runs (97 atoms): 196 to 343 s each on 16 vCPUs (AMD EPYC, Intel Xeon).", "melt and quench of the insulator on the channel with PET-MAD, 10 runs (274 atoms): 585 to 1,461 s each on 16 vCPUs (AMD EPYC, Intel Xeon).", "r²SCAN relaxation of the stack in the DFT code, 10 runs (370 atoms): 207 to 646 s each on 16 vCPUs (AMD EPYC, Intel Xeon)."]}